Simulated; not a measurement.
{"formula": "YCo3B2", "space_group": "P6/mmm", "property": "relaxed structure and ground state", "method": {"name": "BEEF-vdW", "program": "VASP 6.6.1", "in_general": "The crystal is relaxed with density functional theory in VASP, a plane-wave PAW code, using BEEF-vdW, a nonlocal van der Waals functional that was trained on molecules, solids and surfaces, with spin. DFT starts from a learned potential's guess (PET-MAD or PET-OMat) where that lies near the starting structure, and from the starting structure too where the guess goes far. A few collinear magnetic orders are tried wherever a moment survives, and the relaxation keeps the starting symmetry unless such an order lowers it. All this is at 0 K, for perfectly ordered crystals, without zero-point energy, spin–orbit coupling or a Hubbard U. VASP gives the energies, forces and stresses, and our own optimiser moves the atoms and the cell, with the stress corrected for the finite cutoff."}, "values": {"volume_Å3_per_atom": 10.99, "density_g_per_cm3": 7.23, "formation_energy_eV_per_atom": -0.447, "band_gap_eV": 0.0, "magnetic_order": "none"}, "structure": {"cell": {"a": 5.014, "c": 3.029}, "sites": [["Y", "1a", 0, 0, 0], ["Co", "3g", 0.5, 0, 0.5], ["B", "2c", "1/3", "2/3", 0]], "relaxed_in": "BEEF-vdW", "starting_structure": "a measured one from the Crystallography Open Database", "before_relaxation": {"space_group": "P6/mmm", "cell": {"a": 5.051, "c": 3.035}, "sites": [["Y", "1a", 0, 0, 0], ["Co", "3g", 0.5, 0, 0.5], ["B", "2c", "1/3", "2/3", 0]]}}, "measured": ["Measured at an unlisted temperature: a = 5.051 Å and c = 3.035 Å (Ido et al., Journal of Applied Physics, 1994; COD 1510628). The relaxed volume is 1.6% smaller."], "notes_on_the_results": {"notes": ["Relaxed YCo₃B₂: space group P6/mmm, 6 atoms in the primitive cell, 10.99 Å³ per atom, 7.23 g/cm³", "Neighbours: Y has 6 B at 2.89 Å, 12 Co at 2.93 Å and 2 Y at 3.03 Å. Co has 4 B at 2.09 Å, 4 Co at 2.51 Å and 4 Y at 2.93 Å. B has 6 Co at 2.09 Å and 3 Y at 2.89 Å [BCo₆Y₃ tricapped trigonal prism].", "Formation energy: −0.447 eV per atom, from hcp Y (space group P6_3/mmc), ferromagnetic hcp Co (space group P6_3/mmc) and α-rhombohedral B (space group R-3m).", "Magnetism: no moments. No lower state came from starting with parallel or opposed spins.", "Band gap (BEEF-vdW): none, so it is a metal. The density of states at the Fermi level, averaged over about 0.1 eV, is 0.53 per eV per atom."]}, "run_times": {"this_calculation": ["VASP, BEEF-vdW single point, 12 runs: from 26 s (6 atoms, 539 k-points, light settings) to 6.7 min (12 atoms, 264 k-points, spin-polarised, light settings) on 16 vCPUs (AMD EPYC), summing to 26 min.", "The learned potential PET-OMat, finite-difference Hessian to precondition DFT's relaxation, 2 runs (6 atoms): 7 to 8 s each on 4 vCPUs (Intel Xeon).", "VASP, BEEF-vdW relaxation, 2 runs (6 atoms, 4 steps): 2.6 min (832 k-points) and 3.2 min (360 k-points) on 16 vCPUs (AMD EPYC).", "VASP, BEEF-vdW single point with band energies (6 atoms, 832 k-points, bands at 168 k-points): 66 s on 16 vCPUs (Intel Xeon).", "Together these used 8.9 vCPU-hours."]}}